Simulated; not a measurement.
{"formula": "SrCaAg2Cl6", "space_group": "R3", "property": "band gap", "method": {"name": "HSE06, without phonons or spin–orbit coupling, but for the values that name the coupling", "program": "dft"}, "notes": ["Coordinates of k are in the reciprocal axes of the conventional cell."], "structure": {"cell": {"a": 6.932, "c": 18.966}, "sites": [["Ag", "3a", 0, 0, 0], ["Ag", "3a", 0, 0, 0.4943], ["Sr", "3a", 0, 0, 0.1947], ["Ca", "3a", 0, 0, 0.6906], ["Cl", "9b", 0.0213, 0.3125, 0.5971], ["Cl", "9b", 0.0146, 0.6657, 0.7611]], "relaxed_in": "r²SCAN+rVV10", "starting_structure": "a calculated one from the Alexandria database"}, "values": {"band_gap_eV": 4.07, "gap_type": "direct", "valence_top_at": "Γ", "conduction_bottom_at": "Γ", "least_direct_gap_eV": 4.07, "band_gap_with_spin_orbit_eV": 4.04}, "ground_state": {"method": "r²SCAN+rVV10", "program": "dft", "energy_above_hull_meV_per_atom": 46, "band_gap_eV": 3.06, "magnetic_order": "none"}, "notes_on_the_results": {"notes": ["The valence bands are as high at the zone-boundary point k = (0, 0.5, 1), to within 0.01 eV.", "The gap with spin–orbit coupling is HSE06's, less the 0.03 eV that the coupling takes from the gap in r²SCAN on this structure."], "on_the_method": {"known_error": "In our tests on ten ionic halides to which it gave 4 to 6 eV, HSE06 was 1.1 to 2.6 eV narrower than the measured band gap."}}, "run_times": {"this_property": ["HSE06 single point with band energies (10 atoms, 25 k-points, bands at 2 k-points): 25 s on 16 vCPUs (Intel Xeon).", "r²SCAN single point, 2 runs (10 atoms): 8 s (50 k-points) and 16 s (162 k-points) on 4 vCPUs (Intel Xeon).", "r²SCAN single point with band energies, 2 runs (10 atoms, 50 k-points): 11 s (bands at 10 k-points) and 12 s (bands at 40 k-points) on 4 vCPUs.", "r²SCAN+SOC single point with band energies (10 atoms, 50 k-points, with a search for the band edges over many further k-points): 17 s on 16 vCPUs (AMD EPYC).", "Together these used 14 vCPU-minutes.", "Of these, the runs added for a study of the band edges with spin–orbit coupling (methods run: r²SCAN, r²SCAN+SOC) used 7.7 vCPU-minutes.", "A calculation may also rest on runs that weren't added for it."]}}